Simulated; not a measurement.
{"material": "Fm-3m ScSb(100) on Fm-3m NiSi₂(110)", "family": "joints between two conductors", "design": {"substrate": "NiSi2", "film": "ScSb", "fit": 1}, "method": "One abrupt interface between two stoichiometric slabs in vacuum, at 0 K, with the film strained to the substrate. Indices are on the axes of each space group's standard setting. Each crystal was relaxed beforehand in r²SCAN+rVV10 in VASP. The learned potential PET-MAD ranked its faces and endings, and with D3 chose the arrangement, and but for magnetic metals and some other magnets set the film's thinning and inner displacements and each slab's far face, which DFT holds as they are. r²SCAN+rVV10 in our DFT code (PAW, 480 eV, dipole correction) relaxed up to 6 Å on each side of the interface, and the same atoms of each slab alone, for up to three pairs of endings. The values are those of the pair with the highest work of separation less the cost of its two cuts, which is the potential's less what the bare slabs gain in DFT.", "check_against_measurements": {"summary": "The works were compared with published values for 30 pairs. The 6 pairs of solid elements, whose values rest on estimated surface energies, were 0.27 J/m² off (root mean square), but the 24 of a metal on a carbide, nitride or boride, mostly measured as liquid drops and then raised by 28% (the median by which the solid metals' calculated surface energies exceed their liquids' measured surface tensions), were 1.3 J/m² too high on average, and their differences hardly beat predicting none (1.15 against 1.26 J/m²). The work functions of 41 faces, nearly all of elements, were 0.31 eV off, and 0.11 eV too low on average. Works between other compounds, and the distance, are unchecked. About a fifth of the library was added after this comparison: most of its magnets, ordered alloys and semimetals, every crystal of over 24 atoms, and those with Pr, Nd or a noble gas.", "properties": {"work of separation": {"bar": "missed, with an error in a change of 1.18 J/m², against a bar of 0.45 and 1.44 for predicting no change", "least_change_taken_as_resolved": "1.45 J/m²"}, "contact potential": {"bar": "missed, with an error in a change of 0.41 eV, against a bar of 0.30 and 0.82 for predicting no change", "least_change_taken_as_resolved": "0.45 eV"}}}, "warnings": ["Nothing tests how far the two crystals would react in time, or whether this interface could be grown. Other faces, endings or oxygen contents can give very different values."], "substrate": {"formula": "NiSi2", "space_group": "Fm-3m", "lattice_lengths_A": [5.375, 5.375, 5.375], "face": "(110)", "cells_in_the_ending": 1, "outer_planes_before_relaxing": "NiSi₂, NiSi₂ at 1.9 Å", "on_the_relaxed_bare_face": "each element's outermost atom lies at a depth of 0.0 Å for Si and 0.1 Å for Ni", "bare_work_function_eV": 4.71}, "film": {"formula": "ScSb", "space_group": "Fm-3m", "lattice_lengths_A": [5.872, 5.872, 5.872], "face": "(100)", "cells_in_the_ending": 1, "outer_planes_before_relaxing": "ScSb, ScSb at 2.9 Å", "on_the_relaxed_bare_face": "each element's outermost atom lies at a depth of 0.0 Å for Sb and 0.3 Å for Sc", "note": "The lattice lengths are the unstrained crystal's, and the bare levels the strained film's.", "bare_work_function_eV": 4.29}, "fit": "6 cells of ScSb(100) on 5 of NiSi₂(110), with [01-3] along [1-11], in 102.1 Å² and 153 atoms; the film is strained by +2.3% and −3.5% in the plane and +0.4% along its normal", "values": {"work_of_separation_J_per_m2": 1.23, "shortest_distance_across_A": 2.58, "contact_potential_eV": -0.43}, "standard_errors": {}, "definitions": {"work_of_separation_J_per_m2": "The energy to part the interface into two relaxed slabs, with the film still strained.", "shortest_distance_across_A": "The shortest distance between an atom of the substrate and one of the film.", "contact_potential_eV": "The film's work function less the substrate's, on the bare faces that join."}, "search": ["the learned potential PET-MAD, with D3's dispersion, relaxed 32 placings, and has a work of separation of 1.37 J/m² for this one", "NiSi₂ ends, before relaxing and in one cell of its face, in NiSi₂, NiSi₂ at 1.9 Å", "ScSb ends, before relaxing and in one cell of its face, in ScSb, ScSb at 2.9 Å"], "other_endings": [], "bonding": "shortest distance across 2.58 Å (Sc–Ni, the film's atom first); contacts within 1.17 times their covalent radii and 0.7 Å of both atoms' shortest: Sc–Ni 4.9 per nm² at 2.58–3.12 Å, Sc–Si 13.7 per nm² at 2.68–3.27 Å, Sb–Ni 3.9 per nm² at 2.69–2.71 Å, Sb–Si 7.8 per nm² at 2.75–2.91 Å", "structure": {"cell_A": [[-7.601, 5.375, 0.0], [-3.8, -10.749, 0.0], [0.0, 0.0, 35.84]], "symbols": "Ni Si Si Ni Si Si Ni Si Si Ni Si Si Ni Si Si Ni Si Si Ni Si Si Ni Si Si Ni Si Si Ni Si Si Ni Si Si Ni Si Si Ni Si Si Ni Si Si Ni Si Si Ni Si Si Ni Si Si Ni Si Si Ni Si Si Ni Si Si Ni Si Si Ni Si Si Ni Si Si Ni Si Si Ni Si Si Ni Si Si Ni Si Si Ni Si Si Ni Si Si Ni Si Si Ni Si Si Ni Si Si Ni Si Si Ni Si Si Ni Si Si Sc Sb Sc Sb Sc Sb Sc Sb Sc Sb Sc Sb Sc Sb Sc Sb Sc Sb Sc Sb Sc Sb Sc Sb Sc Sb Sc Sb Sc Sb Sc Sb Sc Sb Sc Sb Sc Sb Sc Sb Sc Sb Sc Sb Sc Sb Sc Sb", "substrate_atoms": 105, "positions_from_the_learned_potential_A": [[-7.6, -5.37, 6.61], [-5.7, -3.95, 6.5], [-5.7, -1.42, 6.5], [-5.7, -2.68, 8.55], [-7.6, -1.35, 8.4], [-7.6, -4.02, 8.4], [-7.6, -5.37, 10.34], [-5.7, -4.04, 10.35], [-5.7, -1.33, 10.35], [-5.7, -2.69, 12.23], [-7.6, -1.34, 12.23], [-7.6, -4.03, 12.23], [-7.59, -5.38, 14.13], [-5.7, -4.04, 14.1], [-5.71, -1.32, 14.09], [-5.71, -2.68, 15.93], [-7.62, -1.34, 16.05], [-7.58, -4.04, 16.05], [-7.53, -5.39, 17.92], [-5.57, -3.95, 17.95], [-5.71, -1.35, 17.81], [-7.6, 0.0, 6.61], [-5.7, 1.43, 6.5], [-5.7, 3.95, 6.5], [-5.7, 2.69, 8.55], [-7.6, 4.03, 8.4], [-7.6, 1.35, 8.4], [-7.6, 0.0, 10.34], [-5.7, 1.33, 10.35], [-9.5, -6.7, 10.35], [-5.7, 2.69, 12.23], [-7.6, 4.03, 12.23], [-7.6, 1.34, 12.23], [-7.61, 0.01, 14.13], [-5.7, 1.34, 14.12], [-9.5, -6.71, 14.12], [-5.7, 2.68, 15.96], [-7.59, 4.02, 16.04], [-7.62, 1.34, 16.03], [-7.66, 0.01, 17.92], [-5.8, 1.43, 17.96], [-5.59, 3.95, 17.96], [-3.8, -5.37, 6.61], [-1.9, -3.95, 6.5], [-1.9, -1.42, 6.5], [-1.9, -2.68, 8.55], [-3.8, -1.35, 8.4], [-3.8, -4.02, 8.4], [-3.8, -5.37, 10.34], [-1.9, -4.04, 10.35], [-1.9, -1.33, 10.35], [-1.9, -2.69, 12.23], [-3.8, -1.34, 12.23], [-3.8, -4.03, 12.23], [-3.8, -5.38, 14.07], [-1.91, -4.02, 14.13], [-1.9, -1.34, 14.13], [-1.92, -2.67, 16.03], [-3.82, -1.31, 16.06], [-3.8, -4.02, 15.95], [-3.8, -5.38, 17.72], [-1.95, -4.04, 17.97], [-1.95, -1.35, 17.91], [-3.8, 0.0, 6.61], [-5.7, -9.32, 6.5], [-5.7, -6.8, 6.5], [-5.7, -8.06, 8.55], [-7.6, -6.72, 8.4], [-3.8, 1.35, 8.4], [-3.8, 0.0, 10.34], [-1.9, 1.33, 10.35], [-5.7, -6.7, 10.35], [-5.7, -8.06, 12.23], [-7.6, -6.72, 12.23], [-3.8, 1.34, 12.23], [-3.8, -0.0, 14.13], [-1.9, 1.34, 14.13], [-5.69, -6.73, 14.13], [-5.68, -8.09, 16.04], [-7.58, -6.72, 16.03], [-3.81, 1.35, 16.04], [-3.84, 0.07, 17.94], [-5.64, -9.41, 17.91], [-5.64, -6.71, 17.97], [-11.4, -5.37, 6.61], [-9.5, -3.95, 6.5], [-9.5, -1.42, 6.5], [-9.5, -2.68, 8.55], [-3.8, -6.72, 8.4], [-3.8, -9.4, 8.4], [-3.8, -10.75, 10.34], [-9.5, -4.04, 10.35], [-9.5, -1.33, 10.35], [-9.5, -2.69, 12.23], [-3.8, -6.72, 12.23], [-3.8, -9.41, 12.23], [-11.4, -5.37, 14.13], [-9.49, -4.05, 14.09], [-9.5, -1.34, 14.11], [-9.5, -2.7, 15.93], [-3.8, -6.73, 15.95], [-3.78, -9.45, 16.06], [-7.56, 5.29, 17.94], [-9.49, -4.03, 17.81], [-9.62, -1.44, 17.95], [-4.74, 0.89, 29.02], [-1.89, -0.01, 29.34], [-1.89, -0.01, 26.29], [-4.74, 0.89, 26.19], [-4.72, 0.87, 23.31], [-1.89, -0.0, 23.3], [-1.9, -0.01, 20.35], [-4.64, 0.85, 20.35], [-6.64, -4.48, 29.02], [-3.79, -5.38, 29.34], [-3.79, -5.39, 26.29], [-6.64, -4.49, 26.19], [-6.65, -4.49, 23.29], [-3.79, -5.38, 23.28], [-3.78, -5.39, 20.32], [-6.81, -4.45, 20.32], [-8.54, -0.9, 29.02], [-5.69, -1.8, 29.34], [-5.69, -1.8, 26.29], [-8.54, -0.91, 26.19], [-8.53, -0.9, 23.29], [-5.67, -1.82, 23.32], [-5.52, -1.89, 20.43], [-8.38, -0.94, 20.32], [-2.84, -2.69, 29.02], [-7.59, 1.78, 29.34], [-7.59, 1.78, 26.29], [-2.84, -2.7, 26.19], [-2.79, -2.7, 23.3], [-7.55, 1.77, 23.31], [-7.48, 1.72, 20.39], [-2.7, -2.75, 20.34], [-6.64, 4.47, 29.02], [-7.59, -7.17, 29.34], [-7.59, -7.18, 26.29], [-6.64, 4.47, 26.19], [-6.66, 4.49, 23.31], [-7.63, -7.16, 23.3], [-7.73, -7.11, 20.38], [-6.76, 4.5, 20.35], [-4.74, -8.07, 29.02], [-9.49, -3.59, 29.34], [-9.49, -3.59, 26.29], [-4.74, -8.07, 26.19], [-4.78, -8.05, 23.31], [-9.52, -3.57, 23.32], [-9.67, -3.51, 20.43], [-4.9, -8.02, 20.34]], "relaxed_positions_A": [[-7.6, -5.37, 6.61], [-5.7, -3.95, 6.5], [-5.7, -1.42, 6.5], [-5.7, -2.68, 8.55], [-7.6, -1.35, 8.4], [-7.6, -4.02, 8.4], [-7.6, -5.37, 10.34], [-5.7, -4.04, 10.35], [-5.7, -1.33, 10.35], [-5.7, -2.69, 12.23], [-7.6, -1.34, 12.23], [-7.6, -4.03, 12.23], [-7.58, -5.39, 14.13], [-5.7, -4.03, 14.12], [-5.71, -1.33, 14.11], [-5.71, -2.68, 15.95], [-7.62, -1.32, 16.08], [-7.58, -4.05, 16.08], [-7.55, -5.39, 17.94], [-5.6, -3.96, 17.97], [-5.7, -1.34, 17.84], [-7.6, 0.0, 6.61], [-5.7, 1.43, 6.5], [-5.7, 3.95, 6.5], [-5.7, 2.69, 8.55], [-7.6, 4.03, 8.4], [-7.6, 1.35, 8.4], [-7.6, 0.0, 10.34], [-5.7, 1.33, 10.35], [-9.5, -6.7, 10.35], [-5.7, 2.69, 12.23], [-7.6, 4.03, 12.23], [-7.6, 1.34, 12.23], [-7.62, 0.01, 14.13], [-5.71, 1.34, 14.12], [-9.49, -6.71, 14.12], [-5.7, 2.69, 15.96], [-7.6, 4.02, 16.06], [-7.61, 1.34, 16.05], [-7.65, 0.02, 17.94], [-5.79, 1.43, 17.98], [-5.61, 3.94, 17.98], [-3.8, -5.37, 6.61], [-1.9, -3.95, 6.5], [-1.9, -1.42, 6.5], [-1.9, -2.68, 8.55], [-3.8, -1.35, 8.4], [-3.8, -4.02, 8.4], [-3.8, -5.37, 10.34], [-1.9, -4.04, 10.35], [-1.9, -1.33, 10.35], [-1.9, -2.69, 12.23], [-3.8, -1.34, 12.23], [-3.8, -4.03, 12.23], [-3.8, -5.37, 14.06], [-1.92, -4.01, 14.15], [-1.89, -1.35, 14.15], [-1.92, -2.67, 16.05], [-3.83, -1.3, 16.09], [-3.81, -4.02, 15.95], [-3.8, -5.38, 17.72], [-1.96, -4.07, 17.98], [-1.95, -1.33, 17.93], [-3.8, 0.0, 6.61], [-5.7, -9.32, 6.5], [-5.7, -6.8, 6.5], [-5.7, -8.06, 8.55], [-7.6, -6.72, 8.4], [-3.8, 1.35, 8.4], [-3.8, 0.0, 10.34], [-1.9, 1.33, 10.35], [-5.7, -6.7, 10.35], [-5.7, -8.06, 12.23], [-7.6, -6.72, 12.23], [-3.8, 1.34, 12.23], [-3.8, -0.01, 14.14], [-1.91, 1.35, 14.15], [-5.68, -6.74, 14.15], [-5.68, -8.08, 16.05], [-7.59, -6.72, 16.05], [-3.8, 1.35, 16.06], [-3.84, 0.09, 17.94], [-5.65, -9.42, 17.93], [-5.64, -6.68, 17.98], [-11.4, -5.37, 6.61], [-9.5, -3.95, 6.5], [-9.5, -1.42, 6.5], [-9.5, -2.68, 8.55], [-3.8, -6.72, 8.4], [-3.8, -9.4, 8.4], [-3.8, -10.75, 10.34], [-9.5, -4.04, 10.35], [-9.5, -1.33, 10.35], [-9.5, -2.69, 12.23], [-3.8, -6.72, 12.23], [-3.8, -9.41, 12.23], [-11.4, -5.37, 14.14], [-9.49, -4.04, 14.11], [-9.5, -1.35, 14.12], [-9.49, -2.7, 15.95], [-3.79, -6.73, 15.95], [-3.77, -9.45, 16.09], [-7.56, 5.28, 17.94], [-9.5, -4.04, 17.84], [-9.6, -1.42, 17.97], [-4.75, 0.9, 29.06], [-1.9, -0.0, 29.38], [-1.9, -0.0, 26.33], [-4.75, 0.89, 26.23], [-4.73, 0.88, 23.35], [-1.9, -0.0, 23.36], [-1.9, -0.0, 20.39], [-4.66, 0.78, 20.43], [-6.65, -4.48, 29.06], [-3.8, -5.38, 29.38], [-3.8, -5.38, 26.33], [-6.65, -4.48, 26.23], [-6.66, -4.49, 23.33], [-3.8, -5.38, 23.3], [-3.8, -5.38, 20.3], [-6.82, -4.51, 20.37], [-8.55, -0.89, 29.06], [-5.7, -1.79, 29.38], [-5.7, -1.8, 26.33], [-8.55, -0.9, 26.23], [-8.54, -0.89, 23.33], [-5.67, -1.82, 23.38], [-5.6, -1.94, 20.46], [-8.38, -0.87, 20.37], [-2.85, -2.69, 29.06], [-7.6, 1.79, 29.38], [-7.6, 1.79, 26.33], [-2.85, -2.69, 26.23], [-2.8, -2.71, 23.33], [-7.56, 1.78, 23.33], [-7.46, 1.8, 20.35], [-2.72, -2.74, 20.36], [-6.65, 4.48, 29.06], [-7.6, -7.17, 29.38], [-7.6, -7.17, 26.33], [-6.65, 4.47, 26.23], [-6.66, 4.49, 23.35], [-7.63, -7.16, 23.33], [-7.74, -7.18, 20.34], [-6.74, 4.59, 20.43], [-4.75, -8.06, 29.06], [-9.5, -3.58, 29.38], [-9.5, -3.59, 26.33], [-4.75, -8.07, 26.23], [-4.79, -8.05, 23.33], [-9.52, -3.56, 23.38], [-9.6, -3.44, 20.46], [-4.87, -8.02, 20.36]], "largest_force_eV_per_A": 0.015}, "run_times": ["structure search with the learned potential PET-MAD and D3 (153 atoms): 159 s on 16 vCPUs (Intel Xeon).", "r²SCAN+rVV10 relaxation of a slab in our DFT code, 3 runs (48 to 153 atoms): 29 to 273 s each on 16 vCPUs (AMD EPYC, Intel Xeon).", "r²SCAN+rVV10 single point of a slab in our DFT code, 3 runs (48 to 153 atoms): 35 to 268 s each on 16 vCPUs (AMD EPYC, Intel Xeon)."]}